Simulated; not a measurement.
{"formula": "TlYSi2O6", "space_group": "C2/c", "property": "relaxed structure and formation energy", "method": {"name": "r²SCAN", "program": "our DFT code", "known_error": "On oxides and halides in our tests, it missed measured formation enthalpies by 0.07 eV per atom and volumes by 1% on average. Its competing phases and elements may have used any of our builds. Put on one zero, their energies agreed within 0.13 meV per atom in nine of ten, but about one magnetic run in fifty ended in another state."}, "notes": ["A learned potential took the relaxation's first steps, and DFT finished it. No distortion of lower symmetry was looked for, except any that an order of spins or orbitals brings, so the crystal may be unstable against one.", "The values with spin–orbit coupling rest on a further run, with no atom moved. All the others leave it out. In our tests on six compounds, our DFT code and VASP differed by 0.01 eV per atom on average in the coupling's effect on the formation energy.", "The hull is built from a list of measured and predicted phases of these elements, in the same method. Most of those were relaxed by a learned potential and then loosely by DFT, which in a few left the potential's cell as it was.", "In our tests the cohesive energies of 22 transition metals missed by 0.4 eV per atom on average, and a compound carries its elements' errors in proportion.", "Without spin–orbit coupling, which lowers free atoms of Tl, Pb, Bi and Po, the cohesive energy is too high.", "A label such as O1 counts that element's sites, in the structure's order.", "Our list of phases has no other structure of this formula, so none was compared.", "The gap in r²SCAN is typically 20 to 30% too narrow, by our tests.", "With spin–orbit coupling a gap in r²SCAN is usually too narrow, so it needn't be nearer the real one than the gap without."], "values": {"formation_energy_eV_per_atom": -2.921, "energy_above_hull_meV_per_atom": 48, "cohesive_energy_eV_per_atom": 6.18, "band_gap_eV": 4.68, "gap_is_direct": false, "least_direct_gap_eV": 4.76, "density_g_per_cm3": 5.44, "volume_Å3_per_atom": 13.59, "magnetic_order": "none", "formation_energy_with_spin_orbit_eV_per_atom": -2.904, "band_gap_with_spin_orbit_eV": 4.42, "least_direct_gap_with_spin_orbit_eV": 4.51, "dimensions_of_bonding": 3, "is_polar": false, "nearest_neighbours_Å": {"Si–O": 1.6, "Y–O": 2.21, "Tl–O": 2.79}, "neighbours": {"Tl": "8 O at 2.79 to 2.95 Å and 2 Y at 3.36 Å [2 more O at 3.43 Å]", "Y": "6 O (2 at 2.21, 2 at 2.28 and 2 at 2.34 Å) and 2 Tl at 3.36 Å", "Si": "4 O (1 at 1.60, 1 at 1.62 and 2 at 1.67 Å) [SiO₄ tetrahedron, angles 105 to 120°]", "O1": "1 Si at 1.62 Å, 2 Y at 2.28 and 2.34 Å and 1 Tl at 2.95 Å", "O2": "1 Si at 1.60 Å, 1 Y at 2.21 Å and 1 Tl at 2.88 Å", "O3": "2 Si at 1.67 Å (141° apart) and 2 Tl at 2.79 and 2.83 Å"}, "shortest_distances_of_other_pairs_Å": {"Si–Si": 3.15, "Y–Si": 3.42, "Tl–Si": 3.43, "Y–Y": 3.59}, "lowest_mixture_of_other_formulas": [{"formula": "Y2Si2O7", "space_group": "C2/m", "share_of_atoms": 0.55, "formation_energy_eV_per_atom": -3.505, "structure_is_from": "the Materials Project"}, {"formula": "Tl4Si5O12", "space_group": "C2/c", "share_of_atoms": 0.382, "formation_energy_eV_per_atom": -2.42, "structure_is_from": "the Materials Project"}, {"formula": "Tl6Si2O7", "space_group": "P-3", "share_of_atoms": 0.068, "formation_energy_eV_per_atom": -1.714, "structure_is_from": "the Materials Project"}], "energy_above_that_mixture_meV_per_atom": 48}, "structure": {"cell": {"a": 10.272, "b": 9.957, "c": 5.426, "beta": 101.57}, "sites": [["Tl", "4e", 0, 0.1829, 0.25], ["Y", "4e", 0, 0.618, 0.25], ["Si", "8f", 0.2187, 0.0803, 0.7977], ["O", "8f", 0.121, 0.4376, 0.1354], ["O", "8f", 0.154, 0.2263, 0.7495], ["O", "8f", 0.1637, 0.0081, 0.035]], "relaxed_in": "r²SCAN", "before_relaxation": {"source": "a calculated one from the Alexandria database", "space_group": "C2/c", "cell": {"a": 10.416, "b": 10.036, "c": 5.501, "beta": 101.97}, "sites": [["Tl", "4e", 0, 0.1822, 0.25], ["Y", "4e", 0, 0.6183, 0.25], ["Si", "8f", 0.2194, 0.0803, 0.7976], ["O", "8f", 0.1205, 0.4369, 0.1346], ["O", "8f", 0.1527, 0.2256, 0.7485], ["O", "8f", 0.1653, 0.0081, 0.0345]]}}, "notes_on_the_results": {"notes": ["Through its 8 O, Tl shares edges with 2 Tl, 3 Y and 4 Si, and corners with 4 Si. Through its 6 O, Y shares edges with 3 Tl and 2 Y, and corners with 6 Si. Through its 4 O, Si shares edges with 2 Tl, and corners with 2 Tl, 3 Y and 2 Si (Si–O–Si 141°).", "The formation energy is relative to hcp Tl, hcp Y (ferromagnetic in r²SCAN, unlike the real metal; the moments lower that metal by about 40 meV per Y atom), diamond Si and O₂ molecules.", "No moments survive from a start with parallel spins.", "The band gap is indirect, from a point near k = (0.47, 0, −0.5) to the zone-boundary point k = (1, 0, 0). The least direct gap lies at a point near k = (0.36, 0.03, −0.44). Here k is in the reciprocal axes of the conventional cell."]}, "run_times": {"relaxation_and_ground_state": ["The learned potential PET-MAD, first guess at the structure, which DFT may not use (20 atoms): 13 s on 4 vCPUs (AMD EPYC).", "Our DFT code, r²SCAN single point, 2 runs (20 atoms): 10 s (24 k-points) and 21 s (40 k-points, spin-polarised) on 4 vCPUs (Intel Xeon).", "Our DFT code, r²SCAN single point (20 atoms, 144 k-points): 10 s on 16 vCPUs (Intel Xeon).", "Our DFT code, r²SCAN relaxation (20 atoms, 40 k-points, 5 steps): 9 s on 16 vCPUs (Intel Xeon).", "Our DFT code, r²SCAN single point with band energies, 3 runs (20 atoms, 40 k-points): from 10 s (bands at 53 k-points) to 17 s (bands at 91 k-points) on 16 vCPUs (Intel Xeon), summing to 37 s.", "Our DFT code, r²SCAN+SOC single point with band energies, 2 runs (20 atoms, 24 k-points): 9 s (bands at 13 k-points) and 14 s (with a search for the band edges over many further k-points) on 16 vCPUs (Intel Xeon).", "Together these used 24 vCPU-minutes."]}}